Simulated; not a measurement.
{"formula": "Pd2ZrSn", "space_group": "Fm-3m", "property": "relaxed structure and ground state", "method": {"name": "RPBE", "program": "dft", "in_general": "The crystal is relaxed with density functional theory in a plane-wave PAW code, using RPBE, a GGA functional, with spin. DFT starts from a learned potential's guess (PET-MAD or PET-OMat) where that lies near the starting structure, and from the starting structure too where the guess goes far. A few collinear magnetic orders are tried wherever a moment survives, and the relaxation keeps the starting symmetry unless such an order lowers it. All this is at 0 K, for perfectly ordered crystals, without zero-point energy, spin–orbit coupling, a Hubbard U or long-range dispersion forces."}, "structure": {"cell": {"a": 6.687}, "sites": [["Pd", "8c", 0.25, 0.25, 0.25], ["Zr", "4a", 0, 0, 0], ["Sn", "4b", 0.5, 0.5, 0.5]], "relaxed_in": "RPBE", "starting_structure": "a calculated one from the Materials Cloud three-dimensional crystals database, as copied in the data set Massive Atomic Diversity", "before_relaxation": {"space_group": "Fm-3m", "cell": {"a": 6.542}, "sites": [["Pd", "8c", 0.25, 0.25, 0.25], ["Zr", "4a", 0, 0, 0], ["Sn", "4b", 0.5, 0.5, 0.5]]}}, "values": {"volume_Å3_per_atom": 18.69, "density_g_per_cm3": 9.39, "formation_energy_eV_per_atom": -0.7, "band_gap_eV": 0.0, "magnetic_order": "none"}, "notes_on_the_results": {"notes": ["Relaxed Pd₂ZrSn: space group Fm-3m, 4 atoms in the primitive cell, 18.69 Å³ per atom, 9.39 g/cm³", "Neighbours: Pd has 4 Zr at 2.90 Å, 4 Sn at 2.90 Å and 6 Pd at 3.34 Å. Zr has 8 Pd at 2.90 Å and 6 Sn at 3.34 Å. Sn has 8 Pd at 2.90 Å and 6 Zr at 3.34 Å.", "Formation energy: −0.700 eV per atom, from fcc Pd (space group Fm-3m, ferromagnetic in RPBE, unlike the real metal), hcp Zr (space group P6_3/mmc) and grey Sn (space group Fd-3m).", "Magnetism: no moments. No lower state came from starting with parallel or opposed spins.", "Band gap (RPBE): none, so it is a metal. The density of states at the Fermi level, averaged over about 0.1 eV, is 0.45 per eV per atom."]}, "run_times": {"this_calculation": ["RPBE single point, 8 runs: from 3 s (4 atoms, 5×5×5 k-mesh, spin-polarised) to 8 s (8 atoms, 256 k-points, spin-polarised, light settings) on 4 vCPUs (AMD EPYC), summing to 39 s.", "RPBE relaxation, 2 runs (4 atoms): 5 s (8×8×8 k-mesh, 5 steps) and 7 s (14×14×14 k-mesh, 4 steps) on 4 vCPUs (AMD EPYC).", "RPBE single point with band energies (4 atoms, 9×9×9 k-mesh, bands at 108 k-points): 5 s on 4 vCPUs (AMD EPYC).", "Together these used 3.7 vCPU-minutes."]}}